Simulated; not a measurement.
{"formula": "Ba2DyNbO6", "space_group": "Fm-3m", "property": "Seebeck coefficient against doping and temperature", "of": {"carriers": "electrons"}, "method": {"name": "Boltzmann equation at a constant relaxation time, on r²SCAN's bands with spin–orbit coupling", "program": "VASP 6.6.1 and BoltzTraP2 26.3.1", "known_error": "In our only tests with gaps over 1 eV in r²SCAN, on three oxides and TiCoSb, whose gaps reach 2.2 eV, it fell short of all 14 measured coefficients, typically by a third."}, "notes": ["The bands are VASP's, with its own PAW files, since our DFT code can't give spin–orbit coupling with the PAW files that we made to hold 4f in the core. So their gap without the coupling can differ from the ground state's.", "BoltzTraP2 interpolated the bands from 95 k-points that symmetry leaves distinct, and misses further points near the edges by about 1 meV.", "Each mass is that of one parabolic band with as many electrons and the same conductivity or Seebeck coefficient.", "While one sign of carrier conducts, the coefficient depends on how the relaxation time changes with energy, and not on its length. The second set of values has scattering in proportion to the density of states, which in doped crystals missed measurements by more, nearly always falling short, and sometimes had the wrong sign.", "Doping only moves the Fermi level in the static crystal's bands, which is crude at 10²¹ per cm³. Phonon drag and polarons are left out, and whether the crystal can be so doped or so heated isn't calculated.", "The remaining notes are on the crystal's structure and ground state.", "Dy is calculated as trivalent, with its 4f electrons held in the core, so their moment and levels are left out. Its PAW file is pslibrary's, regenerated with an added f projector that was set by agreement with VASP.", "The gap in r²SCAN is usually too narrow, but the 4f levels that are left out, above all Pr's and Tb's, can really lie inside a wide gap, and make the real one narrower still."], "caution": "Some of these results are doubtful; see the notes after them.", "structure": {"cell": {"a": 8.461}, "sites": [["Ba", "8c", 0.25, 0.25, 0.25], ["Dy", "4a", 0, 0, 0], ["Nb", "4b", 0.5, 0.5, 0.5], ["O", "24e", 0.2642, 0, 0]], "relaxed_in": "r²SCAN", "starting_structure": "a calculated one from the Materials Project"}, "values": {"net_doping_per_cm3": [1e+18, 1e+19, 1e+20, 1e+21], "seebeck_coefficient_microvolt_per_K": {"300 K": [-667, -469, -274, -91], "600 K": [-736, -537, -339, -146], "900 K": [-772, -574, -376, -179]}, "seebeck_coefficient_with_scattering_by_density_of_states_microvolt_per_K": {"300 K": [-593, -398, -222, -82], "600 K": [-707, -509, -314, -133], "900 K": [-752, -554, -356, -164]}, "conductivity_over_relaxation_time_1e18_per_ohm_m_s": {"300 K": [0.035, 0.35, 3.5, 34], "600 K": [0.034, 0.34, 3.4, 33], "900 K": [0.033, 0.33, 3.3, 32]}, "fermi_level_above_the_conduction_band_bottom_eV": {"300 K": [-0.12, -0.06, 0.0, 0.1], "600 K": [-0.31, -0.19, -0.07, 0.08], "900 K": [-0.51, -0.34, -0.15, 0.06]}, "conductivity_mass_in_electron_masses": {"300 K": [0.8, 0.8, 0.8, 0.82], "600 K": [0.82, 0.82, 0.83, 0.85], "900 K": [0.86, 0.86, 0.86, 0.88]}, "seebeck_mass_in_electron_masses": {"300 K": [3.8, 3.8, 3.8, 3.2], "600 K": [3.3, 3.3, 3.2, 2.9], "900 K": [2.9, 2.9, 2.9, 2.7]}, "highest_power_factor_over_relaxation_time_1e10_W_per_m_K2_s": {"300 K": 36, "600 K": 72, "900 K": 100}, "doping_at_that_power_factor_per_cm3": {"300 K": 4e+20, "600 K": 8e+20, "900 K": 1e+21}, "seebeck_coefficient_at_that_power_factor_microvolt_per_K": {"300 K": -161, "600 K": -167, "900 K": -179}, "gap_of_these_bands_eV": 3.48}, "ground_state": {"method": "r²SCAN", "program": "our DFT code", "energy_above_hull_meV_per_atom": 0, "magnetic_order_without_4f_moments": "none"}, "notes_on_the_results": {"notes": ["The bands have a gap of 3.48 eV, against a gap of 3.52 eV without spin–orbit coupling. The 4f electrons of Dy are held in the core. That leaves out their moments, which would scatter the carriers, and their levels, which may lie in the gap and trap them.", "Within 0.3 eV of their bottom, the conduction bands have minima at Γ (one valley, shared by 2 bands) and at Γ (one valley, 0.09 eV higher).", "The highest power factor is sought among the dopings of 10¹⁷ to 10²¹ per cm³ that give the coefficient the carriers' own sign, and leave the Fermi level within 0.5 eV of the gap. At 900 K it is still rising at one of those limits."]}, "run_times": {"this_property": ["VASP, r²SCAN single point, 2 runs (10 atoms): 36 s (3×3×3 k-mesh, light settings) and 60 s (5×5×5 k-mesh) on 4 vCPUs (AMD EPYC).", "VASP, r²SCAN single point with band energies (10 atoms, 4×4×4 k-mesh, bands at 34 k-points): 2.5 min on 4 vCPUs (AMD EPYC).", "VASP, r²SCAN+SOC single point with band energies, 3 runs (10 atoms, 4×4×4 k-mesh): from 14 min (bands at 20 k-points) to 25 min (bands at 59 k-points) on 4 vCPUs (AMD EPYC), summing to 58 min.", "BoltzTraP2, band interpolation and Boltzmann transport (10 atoms, 12 bands, 95 irreducible k-points): 8 s on 4 vCPUs (AMD EPYC).", "BoltzTraP2, band interpolation and search for valleys (10 atoms, 12 bands, 95 irreducible k-points): 4 s on 4 vCPUs (AMD EPYC).", "Together these used 4.2 vCPU-hours."]}}